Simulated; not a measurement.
{"formula": "Mn3(AsO4)2", "space_group": "P2_1/c", "property": "refractive index and optical absorption", "method": {"name": "r²SCAN+U by independent particles, moved to HSE06's gap, without excitons, local fields, phonons or spin–orbit coupling", "program": "dft", "known_error": "We have no test on magnets, and in our tests on 54 other crystals with direct gaps over 1.2 eV, it missed the refractive index measured below the gap by 3% on average."}, "notes": ["In a magnet one shift for all transitions is crude, and those within an ion's own shell, which colour many such crystals, are missing.", "The onsets share the error of HSE06's gap. In our tests on eight chalcogenides of divalent manganese, HSE06 missed the measured gap by 0.3 eV on average, and was about 1 eV too narrow in the one oxide.", "The remaining notes are on the crystal's structure and ground state.", "A real form can lie above another if it is made at high pressure or temperature. DFT can also misrank two forms, as r²SCAN puts rutile above anatase, and hcp Co above bcc.", "In our tests on oxides of divalent Mn or Ni, the gap in r²SCAN with a U was mostly too narrow, by up to 1.8 eV.", "r²SCAN+U can choose the wrong magnetic order, or give one to a crystal that really has none."], "caution": "The crystal's structure or ground state is in some doubt; see the notes after the results.", "structure": {"cell": {"a": 9.11, "b": 11.818, "c": 6.437, "beta": 98.64}, "sites": [["Mn", "4e", 0.06, 0.1131, 0.1414], ["Mn", "4e", 0.2687, 0.0798, 0.6696], ["Mn", "4e", 0.3666, 0.6977, 0.6268], ["As", "4e", 0.0874, 0.6365, 0.8917], ["As", "4e", 0.3934, 0.0826, 0.1897], ["O", "4e", 0.0715, 0.2103, 0.606], ["O", "4e", 0.0753, 0.5655, 0.6608], ["O", "4e", 0.1204, 0.5606, 0.1161], ["O", "4e", 0.2312, 0.7258, 0.8792], ["O", "4e", 0.2604, 0.0827, 0.9768], ["O", "4e", 0.2866, 0.1183, 0.372], ["O", "4e", 0.4764, 0.5456, 0.7358], ["O", "4e", 0.4791, 0.6828, 0.3353]], "relaxed_in": "r²SCAN+U (U = 1.7 eV on Mn)", "starting_structure": "a measured one from the Crystallography Open Database"}, "values": {"refractive_index_at_long_wavelengths": 1.79, "electronic_permittivity": 3.22, "refractive_index_at_589_nm": 1.82, "refractive_index_at_589_nm_by_polarisation": {"along b": 1.81, "at 44° from c": 1.82, "at 36° from a": 1.84}, "birefringence_at_long_wavelengths": 0.022, "birefringence_at_589_nm": 0.023, "abbe_number": 37, "onset_of_direct_absorption_at_1_per_μm_eV": 4.15, "onset_above_band_gap_eV": 1.07, "onset_of_direct_absorption_at_10_per_μm_eV": 5.47, "direct_absorption_at_589_nm_per_μm": 0, "efficiency_of_an_ideal_solar_cell_0.5_μm_thick_by_direct_absorption_percent": 0.1}, "ground_state": {"method": "r²SCAN+U", "program": "dft", "energy_above_hull_meV_per_atom": 10, "magnetic_order": "ferrimagnetic", "kind_of_order_is_decided_in_this_method": false}, "notes_on_the_results": {"notes": ["Every transition is moved up by 1.03 eV, which makes the least direct gap 3.49 eV, as in HSE06. The band gap in HSE06 is 3.08 eV, and without a phonon or the flip of a spin nothing is absorbed between the two.", "The transition across r²SCAN+U's least direct gap, at Γ, is forbidden or nearly so: its Kane energy 2|p|²/m is under 0.01 eV. The first transition at that point whose mean Kane energy is 1 eV or more lies 1.95 eV higher.", "Direct absorption that is under 1 per μm, but can still matter in a thick piece, begins at the least direct gap of 3.49 eV.", "The polarisations' onsets lie close together: their spread, from where one reaches 1 per μm to where all do, is 0.07 eV.", "Up to 10 eV, the mean ε₂, smoothed by 0.1 eV, has a peak of 3.3 at 9.2 eV.", "Sunlight (AM1.5G) offers 1.4 mA/cm² above the band gap of 3.08 eV, of which a film 500 nm thick on a mirror, with no reflection at its front, absorbs 0.0 by direct transitions. With only the radiative loss of a perfect absorber with that gap, a film's efficiency would be 0.1%.", "The remaining notes are on the crystal's structure and ground state.", "The crystal lies 10 meV per atom above another structure of this formula, a measured one (COD 1560681) in space group P2_1/c too but with its atoms arranged differently.", "The magnetic order is undecided, since the lowest states are too close to rank with confidence.", "The gap depends on the order: in r²SCAN+U and on the same k-points, another state, with a net moment of 5.0 μB per formula unit, has a gap that is 0.12 eV narrower."]}, "run_times": {"this_property": ["HSE06 single point with band energies (52 atoms, 12 k-points, bands at 6 k-points, spin-polarised): 2.5 min on 32 vCPUs (AMD EPYC).", "r²SCAN+U single point with independent-particle optics (52 atoms, 72 k-points, 36-point k-mesh for the optics, 455 bands, k·p interpolation between the k-points, spin-polarised): 5.4 min on 16 vCPUs (AMD EPYC).", "r²SCAN+U single point with independent-particle optics (52 atoms, 72 k-points, 1 k-point for the optics, 132 empty bands, spin-polarised): 8.7 min on 16 vCPUs (AMD EPYC).", "Together these used 5.1 vCPU-hours."]}}